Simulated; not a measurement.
{"formula": "MgTe2O5", "space_group": "Pbcn", "property": "point defect", "of": {"defect": "Sb on Te's site"}, "method": {"name": "HSE06 supercell at one k-point, with the atoms held where r²SCAN left them after a search in PBEsol, and corrected for its size", "program": "VASP 6.6.1, with our DFT code for the band gap and the permittivities, and pydefect 0.10.1 for the correction", "known_error": "Twenty donors' levels were 0.13 eV from measured ones on average, but the eight deeper than 0.1 eV were 0.3 off and the worst 1.2; it binds localised holes less deeply than our study in r²SCAN, by up to 2 eV in the widest gaps."}, "notes": ["Charges from +1 to −1 were calculated, in a supercell of 128 atoms whose images lie 12.9 Å apart. There, at one mean-value k-point, away from Γ, VASP relaxed nine defect structures with PBEsol, and then, with r²SCAN, the best at each charge that the defect held. A relaxation stops, often at its first step in the second functional, once it is predicted to gain under 4 meV more in the first or 8 meV in the second, and that gain is counted. One that runs out of steps may have up to 50 meV left. The size correction (after Kumagai and Oba) uses a static permittivity of 8 to 21 by axis.", "Only the nearest neighbours are listed, so longer bonds may be left out.", "The remaining notes are on the crystal's structure and ground state.", "The gap in r²SCAN is typically 20 to 30% too narrow, by our tests."], "caution": "Some of these results are doubtful; see the notes after them.", "values": {"host_band_gap_eV": 3.37, "stable_charges": [0, -1], "further_charges_may_be_stable": true, "transition_levels": [{"charges": "0/-1", "above_valence_band_eV": 0.55, "below_conduction_band_eV": 2.82}]}, "structure": {"cell": {"a": 7.291, "b": 10.697, "c": 5.988}, "sites": [["Mg", "4c", 0, 0.0574, 0.25], ["Te", "8d", 0.1347, 0.3455, 0.009], ["O", "4c", 0, 0.4372, 0.25], ["O", "8d", 0.1485, 0.066, 0.5504], ["O", "8d", 0.1897, 0.2051, 0.1832]], "relaxed_in": "r²SCAN", "starting_structure": "a measured one from the Crystallography Open Database"}, "ground_state": {"method": "r²SCAN", "program": "our DFT code", "energy_above_hull_meV_per_atom": 10, "magnetic_order": "none"}, "notes_on_the_results": {"notes": ["VASP then ran HSE06 on three of the defect's structures and on the perfect cell, with the atoms held. Those are the states that were stable in r²SCAN or might become so, and the hybrid hasn't tested any other charge. The valence-band top is the perfect cell's highest level, moved by r²SCAN's step from its k-point to the true top, and the gap of 3.4 eV is HSE06's by our DFT code. These values leave out spin–orbit coupling, which narrows the ground state's gap by 0.05 eV.", "As the Fermi level rises through the gap, the defect's charge goes from 0 to −1. (0/−1) lies 0.55 eV above the valence-band top and 2.82 eV below the conduction-band bottom. No positive state was found to be stable in the gap (but no starting structure put a second hole into the first one's distortion).", "Counting from the valence-band top, the study from r²SCAN's energies, in the same gap, has (0/−1) at 0.82 eV. That study's energy at a charge of 0 isn't plain r²SCAN's, whose self-interaction tends to spread a carrier. The trapped hole's energy is taken from its orbital, as calculated in the same structure without that carrier.", "At a charge of −1, it has 3 O at 1.92 to 2.12 Å, where Te had 3 O at 1.86 to 2.00 Å. At a charge of 0, with one unpaired electron and 58% of the atoms' spin on one Sb and two O, it has 4 O at 1.89 to 2.26 Å, where Te had 4 O at 1.86 to 2.40 Å.", "With self-interaction taken out, the study in r²SCAN traps a hole 0.82 eV from the valence-band top, at a charge of 0. Methods can differ by half an eV or more on such a carrier, even on one structure.", "HSE06 often makes so wide a gap too narrow, by a few tenths of an eV or, in the widest, by over 2 eV, so levels may lie further from one edge or both than is given, and one just inside the true gap may be missed."]}, "run_times": {"this_property": ["Our DFT code, r²SCAN single point (32 atoms, 24 k-points): 17 s on 4 vCPUs (AMD EPYC).", "Our DFT code, HSE06 single point with band energies (32 atoms, 24 k-points, bands at 1 k-point): 3.0 min on 16 vCPUs (AMD EPYC).", "Our DFT code, r²SCAN single point with band energies (32 atoms, 54 k-points, bands at 4 k-points): 11 s on 16 vCPUs (AMD EPYC).", "Our DFT code, r²SCAN DFPT Γ-point phonons, permittivity and Born charges with their ground state (32 atoms, 36 k-points, further k-points of its own for the field's response): 3.0 min on 16 vCPUs (Intel Xeon).", "pydefect, finite-size charge corrections, 17 runs: 2 to 5 s each on 4 vCPUs (AMD EPYC), summing to 57 s.", "Its runs, timed or not, include those on the perfect crystal, and the semilocal search for the defect's structures."]}}